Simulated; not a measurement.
{"formula": "Rb2F13", "space_group": "P-1", "property": "effective masses", "method": {"name": "r²SCAN without spin–orbit coupling or phonons, as the bare bands' conductivity masses, averaged over each edge's carriers at 300 K", "program": "The DFT code and BoltzTraP2 26.3.1"}, "notes": ["A carrier's mass is the harmonic mean over directions.", "The distance to the next band is the least at one k-point, among the states within 0.1 eV of the edge.", "A density-of-states mass is that of one band with both spins which would hold as many carriers.", "The moments are held in their order, which a real crystal may have lost at 300 K. Another order, even of nearly the same energy, can halve or double a heavy mass.", "Values are capped at 50 mₑ. A heavier mass is only rough, and the interpolation's noise can make it far too light.", "Coordinates of k are in the reciprocal axes of the conventional cell.", "The remaining notes are on the crystal's structure and ground state.", "DFT overbinds the F₃⁻ ion. In our test of the free ion, F⁻ and F₂ bind by 1.03 eV in CCSD(T), but by 1.76 in r²SCAN and 1.24 in HSE06. So a crystal that holds it can seem more stable than it is, by about that difference for each ion. In our tests on three salts of Br₃⁻ and I₃⁻, which are measured from the solid halogens, r²SCAN and HSE06 differed by under 0.1 eV, against 0.6 to 0.7 for those of F₃⁻.", "Where the moments lie on non-metals, the gap in r²SCAN can be far narrower than a hybrid functional's.", "r²SCAN can choose the wrong magnetic order, or give one to a crystal that really has none."], "caution": "Some of these results are doubtful; see the notes after them.", "values": {"electron_mass_mₑ": 13, "electron_masses_by_direction_mₑ": {"at 11° from b": 5.9, "at 19° from the normal to the bc plane": 16, "normal to the ab plane": "over 50"}, "electron_density_of_states_mass_mₑ": 6.9, "effective_density_of_conduction_states_at_300_K_per_cm3": 4.5e+20, "conduction_bottom_at": "zone-boundary point k = (0.5, −0.5, 0)", "distance_to_the_next_conduction_band_of_its_spin_eV": 0.58, "distance_to_the_conduction_bottom_of_the_other_spin_eV": 0.69, "hole_mass_mₑ": 8.1, "hole_masses_by_direction_mₑ": {"along b": 2.8, "at 18° from a": "over 50", "at 6° from the normal to the ab plane": "over 50"}, "hole_density_of_states_mass_mₑ": 9.7, "effective_density_of_valence_states_at_300_K_per_cm3": 7.6e+20, "valence_top_at": "zone-boundary point k = (0, 0.5, 0)", "distance_to_the_next_valence_band_of_its_spin_eV": 0.0, "distance_to_the_valence_top_of_the_other_spin_eV": 0.06}, "structure": {"cell": {"a": 4.723, "b": 6.203, "c": 8.805, "alpha": 94.05, "beta": 103.18, "gamma": 106.26}, "sites": [["Rb", "2i", 0.4289, 0.9667, 0.7456], ["F", "1a", 0, 0, 0], ["F", "2i", 0.3327, 0.4409, 0.7854], ["F", "2i", 0.1349, -0.0002, 0.4307], ["F", "2i", 0.2025, 0.3856, 0.4129], ["F", "2i", 0.2094, 0.6169, 0.4098], ["F", "2i", 0.141, 0.7771, -0.0238], ["F", "2i", 0.6397, 0.5582, 0.8704]], "relaxed_in": "r²SCAN", "starting_structure": "a calculated one from the Alexandria database"}, "ground_state": {"method": "r²SCAN", "program": "dft", "energy_above_hull_meV_per_atom": 25, "magnetic_order": "ferromagnetic", "kind_of_order_is_decided_in_this_method": false}, "notes_on_the_results": {"notes": ["Electrons, whose edge lies at the zone-boundary point k = (0.5, −0.5, 0): 5.86 mₑ at 11° from b, 16.4 at 19° from the normal to the bc plane and 2500 normal to the ab plane, with a harmonic mean of 12.9. Their density-of-states mass, that of one band with both spins which would hold as many carriers as all their valleys do, is 6.85 mₑ. At the edge's own wavevector, the next band of its spin lies 0.72 eV higher. Among the states within 0.1 eV of the edge, that vertical distance falls to about 0.58 eV. The other spin's edge lies about 0.69 eV higher.", "Holes, whose edge lies at the zone-boundary point k = (0, 0.5, 0): 2.81 mₑ along b, 100 at 18° from a and over 330 at 6° from the normal to the ab plane, with a harmonic mean of 8.13. Their density-of-states mass, that of one band with both spins which would hold as many carriers as all their valleys do, is 9.74 mₑ. At the edge's own wavevector, the next band of its spin lies 0.11 eV lower. Among the states within 0.1 eV of the edge, that vertical distance falls to zero. The other spin's edge lies about 0.06 eV lower.", "HSE06 puts the valence top at zone-boundary point k = (0, 0.5, −0.5), so the holes' masses may differ from these.", "The gap of these bands, 2.24 eV, is well under HSE06's, 3.95, so their edges may be other states than the real ones, or have other shapes.", "A check of the slopes at some points suggests that the interpolation makes the holes about 8% too heavy.", "The remaining notes are on the crystal's structure and ground state.", "The crystal's relaxation moved far from the starting structure.", "The magnetic order is undecided, since the lowest states are too close to rank with confidence."], "on_the_method": {"known_error": "We have no test on magnets or on bands as narrow as its electrons' and holes', whose masses depend strongly on the functional, and whose real carriers often hop as small polarons."}}, "run_times": {"this_property": ["r²SCAN single point with band energies, 5 runs (15 atoms, 168 k-points, spin-polarised): from 15 s (bands at 1 k-point) to 46 s (bands at 320 k-points) on 16 vCPUs, summing to 2.4 min.", "BoltzTraP2, band interpolation and Boltzmann transport (15 atoms, 9 bands, 387 irreducible k-points): 7 s on 4 vCPUs (AMD EPYC).", "Together these used 39 vCPU-minutes."]}}